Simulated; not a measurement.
{"formula": "Ca2SeS", "space_group": "P4/mmm", "property": "effective masses", "method": {"name": "r²SCAN without spin–orbit coupling or phonons, as the bare bands' conductivity masses, averaged over each edge's carriers at 300 K", "program": "The DFT code and BoltzTraP2 26.3.1", "known_error": "In our tests against HSE06 with spin–orbit coupling, r²SCAN's mean masses were 8% off for the electrons of 12 semiconductors and 13% off for the holes of nine, which were mostly too light."}, "notes": ["A carrier's mass is the harmonic mean over directions.", "The distance to the next band is the least at one k-point, among the states within 0.1 eV of the edge.", "Spin–orbit coupling splits a degenerate valence top, and can make the holes' density-of-states mass lighter.", "The remaining notes are on the crystal's structure and ground state.", "The gap in r²SCAN is typically 20 to 30% too narrow, by our tests."], "caution": "The crystal's structure or ground state is in some doubt; see the notes after the results.", "values": {"electron_mass_mₑ": 0.42, "electron_masses_by_direction_mₑ": {"in the ab plane": 0.41, "along c": 0.45}, "electron_density_of_states_mass_mₑ": 0.94, "effective_density_of_conduction_states_at_300_K_per_cm3": 2.3e+19, "conduction_bottom_at": "Γ", "distance_to_the_next_conduction_band_eV": 0.0, "hole_mass_mₑ": 0.81, "hole_masses_by_direction_mₑ": {"in the ab plane": 0.77, "along c": 0.89}, "hole_density_of_states_mass_mₑ": 1.4, "effective_density_of_valence_states_at_300_K_per_cm3": 4.3e+19, "valence_top_at": "Γ", "distance_to_the_next_valence_band_eV": 0.0}, "structure": {"cell": {"a": 4.115, "c": 5.819}, "sites": [["Ca", "1a", 0, 0, 0], ["Ca", "1d", 0.5, 0.5, 0.5], ["Se", "1b", 0, 0, 0.5], ["S", "1c", 0.5, 0.5, 0]], "relaxed_in": "r²SCAN", "starting_structure": "a calculated one from the Alexandria database"}, "ground_state": {"method": "r²SCAN", "program": "dft", "energy_above_hull_meV_per_atom": 16, "magnetic_order": "none"}, "notes_on_the_results": {"notes": ["Two bands meet at the valence top, to within 5 meV.", "The remaining notes are on the crystal's structure and ground state.", "Another structure of this formula, one from Alexandria in space group R-3m, lies 9 meV per atom below the crystal."]}, "run_times": {"this_property": ["r²SCAN single point with band energies, 6 runs (4 atoms, 96 k-points): from 6 s (bands at 203 k-points) to 10 s (bands at 320 k-points) on 4 vCPUs (AMD EPYC), summing to 50 s.", "BoltzTraP2, band interpolation and Boltzmann transport (4 atoms, 5 bands, 539 irreducible k-points): 20 s on 4 vCPUs (AMD EPYC).", "Together these used 4.7 vCPU-minutes."]}}